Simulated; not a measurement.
{"material": "amorphous Ge₀.₉La₀.₁O₁.₄₂N₀.₃₅ on Si₃Ge", "family": "amorphous insulators on silicon, germanium and other cubic channels", "design": {"channel": "Si3Ge", "host": "Ge", "guest": "La", "share": 0.1, "nitrogen": 0.2}, "what": "one periodic stack of amorphous Ge₀.₉La₀.₁O₁.₄₂N₀.₃₅ and Si₃Ge(001), with two interfaces", "formula": "La5Ge66N19O79Si64", "method": "A stack is periodic, with two abrupt interfaces on Si₃Ge(001), and has no native oxide, interlayer, hydrogen or fixed charge. The insulator has just enough extra anions to take the electrons of the faces' cut bonds. The channel is an unstrained, ordered cell of eight atoms, and not a random alloy. The insulator was melted and quenched between the faces by the learned potential PET-MAD, with every mass set to 25 u, under restraints that keep the channel whole, its back bonds free of anions, the anions apart and the film unpolarised. Then r²SCAN relaxed it for up to about eight steps at one k-point, with the channel's inner planes held, and lined up the two sides by the potentials at their atoms. The insulator's edges are medians over 6 cells of the glass alone, which PET-MAD quenched and r²SCAN relaxed. They are from PBE0 with 1/ε∞ of exact exchange, in one snapshot of PET-MAD's zero-point and 300 K vibrations. The channel's edges are HSE06's at r²SCAN's lattice, with the valence edge raised as spin–orbit coupling raises r²SCAN's. The code is our DFT code, but for the channel's lattice and spin–orbit shift and the glass's ε∞, which are VASP's.", "check_against_measurements": {"summary": "This method failed its check, against internal photoemission from one group on 12 channels and photoemission from seven groups on silicon. Between channels, a change in the insulator's conduction edge over the channel's valence edge was 0.68 eV off (root mean square), where 0.5 was allowed and predicting no change gives 0.70. A change of insulator was 0.69 eV off for electrons, against 0.64, and 0.87 for holes, against 0.92. Without silica, both were about twice as far off as predicting no change. Against internal photoemission, the conduction edges of insulators other than silica lay 0.5 eV too low on silicon, on average, and 0.5 eV too high on germanium. Barriers for holes were 0.7 eV too high on average, and Al₂O₃'s and HfO₂'s on silicon 0.9 to 2.3 eV too high. Nine of the alloy channels weren't compared, SiGe among them. The channel's gap, which the barrier for electrons subtracts, is unchecked, as are the density, the permittivity and the bonds.", "properties": {}}, "caveats": ["The potential feels no long-range field, and it sets where the ions near the interface end up, and so the interface's dipole. Melting eight pairs again in r²SCAN moved their mean barriers by up to 0.7 eV, and the standard errors leave that out.", "A stack has a gap if r²SCAN gives it over 0.3 eV at its one k-point. The others are averaged in, and the mean is unsound if they are the majority.", "By our own rule, a cell is partly crystallised if its cations' strongest Bragg peak is over half a perfect crystal's. Glassy ones have 0.15 to 0.4 of it, and some lie between.", "The hybrid's gaps of these glasses can miss those of real films by about 2 eV either way. Silica's is 9.9 eV against a measured 8.9 (Afanas'ev and Stesmans, 2000)."], "this_stack": {"electron_barrier_ev": null, "hole_barrier_ev": null, "r2scan_gap_at_one_k_point_ev": 0.156}, "mean_of_all_stacks": {"electron_barrier_ev": null, "hole_barrier_ev": null, "percent_with_a_gap": 10.0}, "partly_crystallised": false, "strongest_bragg_peak_of_the_cations": 0.217, "mean_atom_of_the_channel_faces": {"bonds_to_insulator_anions": 2.125, "bonds_to_insulator_cations": 0.0, "bonds_along_the_face": 0.0, "share_with_under_four_bonds": 0.125}, "largest_force_left_ev_angstrom": 0.104, "quench_ps": 14.1, "structure_from_learned_potential": {"lattice_angstrom": [[10.99, 0.0, 0.0], [0.0, 10.99, 0.0], [0.0, 0.0, 32.6]], "sites_fractional": [["Si", 0.9791, 0.9897, 0.4192], ["Si", 0.2947, 0.2497, 0.4505], ["Si", 0.0467, 0.5113, 0.4173], ["Si", 0.2523, 0.7189, 0.4177], ["Si", 0.4584, 0.0672, 0.4294], ["Si", 0.7122, 0.2152, 0.426], ["Si", 0.471, 0.4726, 0.4235], ["Si", 0.7912, 0.7679, 0.4246], ["Ge", 0.1456, 0.3421, 0.3784], ["Si", 0.3473, 0.1623, 0.3758], ["Ge", 0.1317, 0.8748, 0.3825], ["Si", 0.3821, 0.6114, 0.3749], ["Ge", 0.6272, 0.375, 0.3839], ["Si", 0.859, 0.1202, 0.3788], ["Ge", 0.606, 0.8754, 0.3906], ["Si", 0.8899, 0.6238, 0.3796], ["Si", 0.9921, 0.2426, 0.3377], ["Ge", 0.2508, 0.0031, 0.3376], ["Si", 0.0061, 0.7531, 0.3372], ["Ge", 0.2476, 0.4932, 0.3351], ["Si", 0.5018, 0.2575, 0.3373], ["Ge", 0.7367, 0.9901, 0.3386], ["Si", 0.5027, 0.7498, 0.3388], ["Ge", 0.753, 0.5014, 0.3391], ["Si", 0.1236, 0.1264, 0.295], ["Si", 0.3764, 0.3736, 0.295], ["Si", 0.1236, 0.6264, 0.295], ["Si", 0.3764, 0.8736, 0.295], ["Si", 0.6236, 0.1264, 0.295], ["Si", 0.8764, 0.3736, 0.295], ["Si", 0.6236, 0.6264, 0.295], ["Si", 0.8764, 0.8736, 0.295], ["Si", 0.9986, 0.0014, 0.2538], ["Si", 0.2514, 0.2486, 0.2538], ["Si", 0.9986, 0.5014, 0.2538], ["Si", 0.2514, 0.7486, 0.2538], ["Si", 0.4986, 0.0014, 0.2538], ["Si", 0.7514, 0.2486, 0.2538], ["Si", 0.4986, 0.5014, 0.2538], ["Si", 0.7514, 0.7486, 0.2538], ["Ge", 0.1236, 0.3736, 0.2116], ["Si", 0.3764, 0.1264, 0.2116], ["Ge", 0.1236, 0.8736, 0.2116], ["Si", 0.3764, 0.6264, 0.2116], ["Ge", 0.6236, 0.3736, 0.2116], ["Si", 0.8764, 0.1264, 0.2116], ["Ge", 0.6236, 0.8736, 0.2116], ["Si", 0.8764, 0.6264, 0.2116], ["Si", 0.9986, 0.2486, 0.1686], ["Ge", 0.2514, 0.0014, 0.1686], ["Si", 0.9986, 0.7486, 0.1686], ["Ge", 0.2514, 0.5014, 0.1686], ["Si", 0.4986, 0.2486, 0.1686], ["Ge", 0.7514, 0.0014, 0.1686], ["Si", 0.4986, 0.7486, 0.1686], ["Ge", 0.7514, 0.5014, 0.1686], ["Si", 0.1236, 0.1264, 0.1264], ["Si", 0.3764, 0.3736, 0.1264], ["Si", 0.1236, 0.6264, 0.1264], ["Si", 0.3764, 0.8736, 0.1264], ["Si", 0.6236, 0.1264, 0.1264], ["Si", 0.8764, 0.3736, 0.1264], ["Si", 0.6236, 0.6264, 0.1264], ["Si", 0.8764, 0.8736, 0.1264], ["Si", 0.999, 0.0027, 0.0843], ["Si", 0.255, 0.2468, 0.0834], ["Si", 0.0113, 0.4941, 0.0855], ["Si", 0.2462, 0.7554, 0.0849], ["Si", 0.5087, 0.9934, 0.0844], ["Si", 0.7455, 0.2526, 0.086], ["Si", 0.4966, 0.5044, 0.0859], ["Si", 0.7534, 0.7493, 0.0841], ["Ge", 0.1328, 0.3704, 0.038], ["Si", 0.3965, 0.1314, 0.0448], ["Ge", 0.119, 0.8785, 0.0392], ["Si", 0.3885, 0.6448, 0.0468], ["Ge", 0.6163, 0.376, 0.0435], ["Si", 0.8746, 0.1333, 0.0456], ["Ge", 0.6263, 0.8614, 0.0374], ["Si", 0.8965, 0.6327, 0.0478], ["Si", 0.9616, 0.2778, 0.001], ["Ge", 0.2858, 0.9895, 0.0038], ["Si", 0.0281, 0.7199, 0.9971], ["Ge", 0.2612, 0.5283, 0.0018], ["Si", 0.5316, 0.2306, 0.9964], ["Ge", 0.7455, 0.0213, 0.9975], ["Si", 0.4989, 0.8235, 0.9765], ["Ge", 0.7724, 0.4984, 0.0114], ["Ge", 0.668, 0.5027, 0.8021], ["O", 0.8006, 0.4772, 0.675], ["O", 0.3522, 0.0555, 0.8705], ["O", 0.5495, 0.9179, 0.9445], ["O", 0.6171, 0.4408, 0.6169], ["Ge", 0.954, 0.0794, 0.9279], ["N", 0.5339, 0.8937, 0.5884], ["O", 0.2432, 0.7265, 0.5808], ["N", 0.3923, 0.6338, 0.7468], ["O", 0.0797, 0.9196, 0.5918], ["O", 0.9466, 0.1412, 0.878], ["Ge", 0.2275, 0.0228, 0.9096], ["Ge", 0.6227, 0.9042, 0.6352], ["O", 0.2162, 0.1609, 0.6011], ["O", 0.1245, 0.5308, 0.6061], ["O", 0.1454, 0.6184, 0.427], ["O", 0.0442, 0.3614, 0.7607], ["O", 0.8749, 0.3912, 0.9884], ["Ge", 0.7125, 0.4267, 0.7173], ["N", 0.0025, 0.7386, 0.5399], ["Ge", 0.0777, 0.2285, 0.8657], ["O", 0.1427, 0.7202, 0.743], ["O", 0.8387, 0.522, 0.9028], ["N", 0.7625, 0.5241, 0.7582], ["O", 0.4927, 0.6881, 0.9572], ["O", 0.791, 0.6995, 0.4699], ["O", 0.5638, 0.983, 0.7711], ["Ge", 0.111, 0.5246, 0.8494], ["O", 0.1822, 0.2929, 0.4797], ["O", 0.6809, 0.754, 0.6482], ["Ge", 0.1422, 0.8211, 0.5526], ["La", 0.959, 0.2093, 0.5009], ["N", 0.0392, 0.3844, 0.5401], ["O", 0.6679, 0.1223, 0.5599], ["Ge", 0.3664, 0.5063, 0.7785], ["N", 0.8193, 0.9864, 0.9429], ["O", 0.0302, 0.9088, 0.6922], ["O", 0.316, 0.0463, 0.9536], ["O", 0.8798, 0.1924, 0.7998], ["O", 0.7283, 0.6064, 0.9727], ["O", 0.7963, 0.9707, 0.7361], ["Ge", 0.9943, 0.4538, 0.5864], ["O", 0.1797, 0.1789, 0.9026], ["O", 0.3095, 0.0168, 0.7853], ["O", 0.1953, 0.3149, 0.67], ["Ge", 0.4657, 0.4083, 0.6292], ["Ge", 0.2533, 0.5676, 0.5752], ["N", 0.9767, 0.7508, 0.9487], ["Ge", 0.5423, 0.0254, 0.5524], ["N", 0.7735, 0.9763, 0.6302], ["O", 0.8573, 0.5435, 0.5971], ["O", 0.4021, 0.099, 0.5485], ["O", 0.4684, 0.2696, 0.9546], ["Ge", 0.4317, 0.576, 0.9251], ["O", 0.1398, 0.6283, 0.9877], ["Ge", 0.637, 0.775, 0.852], ["O", 0.5776, 0.3376, 0.7136], ["O", 0.7344, 0.236, 0.6323], ["Ge", 0.9372, 0.2399, 0.7523], ["O", 0.2853, 0.7677, 0.8126], ["O", 0.9496, 0.8382, 0.8771], ["Ge", 0.4877, 0.2757, 0.7619], ["N", 0.3365, 0.1031, 0.4656], ["Ge", 0.3438, 0.7804, 0.8618], ["N", 0.231, 0.8561, 0.8946], ["Ge", 0.705, 0.5828, 0.9211], ["O", 0.869, 0.7285, 0.6957], ["O", 0.0307, 0.0624, 0.4573], ["Ge", 0.7078, 0.6927, 0.6983], ["O", 0.6027, 0.5727, 0.6972], ["O", 0.496, 0.8421, 0.86], ["O", 0.1325, 0.1015, 0.5351], ["O", 0.726, 0.8694, 0.8219], ["O", 0.5897, 0.1333, 0.4384], ["Ge", 0.1899, 0.3353, 0.7851], ["N", 0.7466, 0.7637, 0.5547], ["Ge", 0.4206, 0.0004, 0.7468], ["Ge", 0.0763, 0.0851, 0.5899], ["O", 0.4769, 0.6831, 0.5347], ["O", 0.9205, 0.1193, 0.5693], ["O", 0.133, 0.6324, 0.8868], ["Ge", 0.137, 0.4406, 0.5017], ["La", 0.5437, 0.1072, 0.9125], ["O", 0.4321, 0.2283, 0.8126], ["Ge", 0.2869, 0.7579, 0.7581], ["O", 0.9189, 0.7906, 0.7731], ["O", 0.3231, 0.4951, 0.9519], ["La", 0.9862, 0.5951, 0.7525], ["N", 0.6456, 0.1392, 0.9816], ["Ge", 0.7796, 0.4053, 0.6263], ["O", 0.0178, 0.465, 0.4637], ["Ge", 0.2779, 0.0519, 0.5172], ["La", 0.6649, 0.1328, 0.6959], ["Ge", 0.0832, 0.7795, 0.9028], ["O", 0.0789, 0.9805, 0.9329], ["N", 0.2226, 0.485, 0.8103], ["O", 0.011, 0.1064, 0.6412], ["N", 0.0323, 0.3859, 0.8687], ["Ge", 0.9206, 0.8638, 0.7274], ["O", 0.5648, 0.9226, 0.5101], ["O", 0.6488, 0.7649, 0.742], ["Ge", 0.731, 0.2263, 0.8205], ["O", 0.6796, 0.1406, 0.86], ["Ge", 0.28, 0.1989, 0.6477], ["O", 0.3245, 0.7411, 0.461], ["O", 0.3683, 0.8474, 0.9984], ["O", 0.3785, 0.4813, 0.5912], ["O", 0.2416, 0.0746, 0.6814], ["Ge", 0.8815, 0.4491, 0.8574], ["N", 0.1696, 0.2059, 0.8187], ["O", 0.5163, 0.4424, 0.7921], ["O", 0.3957, 0.4777, 0.6739], ["N", 0.3245, 0.361, 0.7502], ["O", 0.9878, 0.2027, 0.9597], ["O", 0.5014, 0.5601, 0.4634], ["O", 0.7176, 0.747, 0.9019], ["Ge", 0.0818, 0.061, 0.6859], ["O", 0.8836, 0.8813, 0.434], ["O", 0.551, 0.9685, 0.6772], ["O", 0.6431, 0.2259, 0.7752], ["N", 0.3881, 0.3576, 0.4395], ["Ge", 0.7824, 0.1124, 0.5995], ["O", 0.4515, 0.1469, 0.7268], ["O", 0.2472, 0.8945, 0.5201], ["O", 0.3787, 0.6302, 0.878], ["N", 0.7441, 0.3895, 0.8354], ["Ge", 0.8566, 0.8363, 0.9218], ["Ge", 0.4439, 0.6458, 0.6887], ["O", 0.7839, 0.2515, 0.4662], ["O", 0.5707, 0.5045, 0.911], ["Ge", 0.8583, 0.7432, 0.5167], ["Ge", 0.2344, 0.4498, 0.6964], ["O", 0.9282, 0.3389, 0.6164], ["Ge", 0.3164, 0.1259, 0.8237], ["O", 0.8217, 0.2846, 0.7195], ["O", 0.6385, 0.6254, 0.8355], ["Ge", 0.3887, 0.6297, 0.4939], ["O", 0.3556, 0.8704, 0.7263], ["O", 0.4308, 0.2508, 0.6374], ["O", 0.9621, 0.5645, 0.8266], ["Ge", 0.5868, 0.7955, 0.545], ["Ge", 0.6923, 0.8918, 0.7697], ["O", 0.0262, 0.1234, 0.7318], ["La", 0.889, 0.7749, 0.6136], ["N", 0.2592, 0.5434, 0.5181]]}, "structure_after_r2scan": {"lattice_angstrom": [[10.99, 0.0, 0.0], [0.0, 10.99, 0.0], [0.0, 0.0, 32.6]], "sites_fractional": [["Si", 0.974, 0.9931, 0.4187], ["Si", 0.2708, 0.2585, 0.4441], ["Si", 0.0366, 0.5185, 0.4168], ["Si", 0.2458, 0.7223, 0.4163], ["Si", 0.4505, 0.078, 0.4308], ["Si", 0.7063, 0.2195, 0.4243], ["Si", 0.46, 0.4759, 0.4213], ["Si", 0.7864, 0.7726, 0.4222], ["Ge", 0.1331, 0.347, 0.3808], ["Si", 0.359, 0.1488, 0.3721], ["Ge", 0.127, 0.8786, 0.3832], ["Si", 0.3763, 0.6167, 0.374], ["Ge", 0.6215, 0.3794, 0.3842], ["Si", 0.854, 0.122, 0.3786], ["Ge", 0.6041, 0.8759, 0.389], ["Si", 0.8836, 0.6264, 0.3781], ["Si", 0.9901, 0.2416, 0.3378], ["Ge", 0.248, 0.9995, 0.3365], ["Si", 0.0054, 0.7535, 0.337], ["Ge", 0.2449, 0.4904, 0.3358], ["Si", 0.5048, 0.259, 0.3364], ["Ge", 0.736, 0.99, 0.338], ["Si", 0.5008, 0.7497, 0.3378], ["Ge", 0.7505, 0.5002, 0.3383], ["Si", 0.1236, 0.1264, 0.295], ["Si", 0.3764, 0.3736, 0.295], ["Si", 0.1236, 0.6264, 0.295], ["Si", 0.3764, 0.8736, 0.295], ["Si", 0.6236, 0.1264, 0.295], ["Si", 0.8764, 0.3736, 0.295], ["Si", 0.6236, 0.6264, 0.295], ["Si", 0.8764, 0.8736, 0.295], ["Si", 0.9986, 0.0014, 0.2538], ["Si", 0.2514, 0.2486, 0.2538], ["Si", 0.9986, 0.5014, 0.2538], ["Si", 0.2514, 0.7486, 0.2538], ["Si", 0.4986, 0.0014, 0.2538], ["Si", 0.7514, 0.2486, 0.2538], ["Si", 0.4986, 0.5014, 0.2538], ["Si", 0.7514, 0.7486, 0.2538], ["Ge", 0.1236, 0.3736, 0.2116], ["Si", 0.3764, 0.1264, 0.2116], ["Ge", 0.1236, 0.8736, 0.2116], ["Si", 0.3764, 0.6264, 0.2116], ["Ge", 0.6236, 0.3736, 0.2116], ["Si", 0.8764, 0.1264, 0.2116], ["Ge", 0.6236, 0.8736, 0.2116], ["Si", 0.8764, 0.6264, 0.2116], ["Si", 0.9986, 0.2486, 0.1686], ["Ge", 0.2514, 0.0014, 0.1686], ["Si", 0.9986, 0.7486, 0.1686], ["Ge", 0.2514, 0.5014, 0.1686], ["Si", 0.4986, 0.2486, 0.1686], ["Ge", 0.7514, 0.0014, 0.1686], ["Si", 0.4986, 0.7486, 0.1686], ["Ge", 0.7514, 0.5014, 0.1686], ["Si", 0.1236, 0.1264, 0.1264], ["Si", 0.3764, 0.3736, 0.1264], ["Si", 0.1236, 0.6264, 0.1264], ["Si", 0.3764, 0.8736, 0.1264], ["Si", 0.6236, 0.1264, 0.1264], ["Si", 0.8764, 0.3736, 0.1264], ["Si", 0.6236, 0.6264, 0.1264], ["Si", 0.8764, 0.8736, 0.1264], ["Si", 0.9972, 0.0039, 0.0847], ["Si", 0.2541, 0.2464, 0.084], ["Si", 0.0109, 0.4932, 0.0858], ["Si", 0.2408, 0.7606, 0.0853], ["Si", 0.5085, 0.9943, 0.0848], ["Si", 0.743, 0.2538, 0.0858], ["Si", 0.5009, 0.5027, 0.0854], ["Si", 0.7548, 0.7479, 0.085], ["Ge", 0.1256, 0.3634, 0.0383], ["Si", 0.3937, 0.1313, 0.0454], ["Ge", 0.1116, 0.878, 0.0385], ["Si", 0.3655, 0.627, 0.0502], ["Ge", 0.6132, 0.3739, 0.041], ["Si", 0.8713, 0.1321, 0.046], ["Ge", 0.6301, 0.8618, 0.0393], ["Si", 0.896, 0.6313, 0.0482], ["Si", 0.9547, 0.2759, 0.0015], ["Ge", 0.285, 0.9831, 0.0077], ["Si", 0.0233, 0.7168, 0.9972], ["Ge", 0.2454, 0.5187, 0.0018], ["Si", 0.5249, 0.2247, 0.9961], ["Ge", 0.7434, 0.0186, 0.0003], ["Si", 0.4982, 0.8107, 0.9829], ["Ge", 0.7715, 0.4986, 0.0125], ["Ge", 0.6571, 0.4955, 0.8046], ["O", 0.7839, 0.4725, 0.6763], ["O", 0.3481, 0.06, 0.8764], ["O", 0.5399, 0.8915, 0.9456], ["O", 0.6017, 0.4407, 0.6174], ["Ge", 0.9444, 0.0756, 0.9294], ["N", 0.52, 0.8934, 0.5862], ["O", 0.2277, 0.7336, 0.5783], ["N", 0.3687, 0.6291, 0.747], ["O", 0.064, 0.9234, 0.589], ["O", 0.9381, 0.1353, 0.879], ["Ge", 0.2201, 0.0218, 0.9132], ["Ge", 0.6079, 0.9022, 0.633], ["O", 0.1932, 0.1738, 0.5999], ["O", 0.1077, 0.5383, 0.605], ["O", 0.1397, 0.6214, 0.4257], ["O", 0.0324, 0.3531, 0.7631], ["O", 0.8692, 0.3895, 0.988], ["Ge", 0.7002, 0.4179, 0.7192], ["N", 0.9892, 0.7425, 0.5367], ["Ge", 0.07, 0.2215, 0.8671], ["O", 0.1185, 0.7283, 0.753], ["O", 0.8354, 0.5218, 0.9026], ["N", 0.7526, 0.513, 0.7604], ["O", 0.4831, 0.6658, 0.9716], ["O", 0.7774, 0.7021, 0.467], ["O", 0.5812, 0.9761, 0.7657], ["Ge", 0.1015, 0.5198, 0.8502], ["O", 0.1698, 0.3006, 0.4789], ["O", 0.6657, 0.7504, 0.6455], ["Ge", 0.1275, 0.8272, 0.5494], ["La", 0.9466, 0.2146, 0.4996], ["N", 0.0232, 0.3908, 0.5394], ["O", 0.649, 0.1258, 0.5606], ["Ge", 0.3537, 0.5031, 0.7804], ["N", 0.8107, 0.9818, 0.9441], ["O", 0.0339, 0.9021, 0.6919], ["O", 0.312, 0.034, 0.9566], ["O", 0.8669, 0.1819, 0.7999], ["O", 0.7321, 0.6094, 0.9734], ["O", 0.7929, 0.9688, 0.7296], ["Ge", 0.979, 0.4562, 0.5862], ["O", 0.1712, 0.1772, 0.905], ["O", 0.3303, 0.9968, 0.7969], ["O", 0.179, 0.3186, 0.6707], ["Ge", 0.4491, 0.4139, 0.6294], ["Ge", 0.2375, 0.5743, 0.5743], ["N", 0.9694, 0.7463, 0.9488], ["Ge", 0.5243, 0.0281, 0.5516], ["N", 0.7597, 0.9718, 0.6278], ["O", 0.8412, 0.5446, 0.5982], ["O", 0.3839, 0.1006, 0.547], ["O", 0.4663, 0.2596, 0.9531], ["Ge", 0.4299, 0.5706, 0.9321], ["O", 0.1385, 0.631, 0.9856], ["Ge", 0.6283, 0.771, 0.8529], ["O", 0.563, 0.332, 0.7148], ["O", 0.7204, 0.2343, 0.6333], ["Ge", 0.9255, 0.2313, 0.7529], ["O", 0.2894, 0.7396, 0.8166], ["O", 0.942, 0.8366, 0.8778], ["Ge", 0.475, 0.2718, 0.7632], ["N", 0.322, 0.114, 0.4632], ["Ge", 0.339, 0.7786, 0.8657], ["N", 0.2199, 0.8587, 0.8941], ["Ge", 0.7036, 0.5806, 0.9227], ["O", 0.8599, 0.7226, 0.6918], ["O", 0.0244, 0.0679, 0.4567], ["Ge", 0.6944, 0.688, 0.6948], ["O", 0.5883, 0.5691, 0.698], ["O", 0.489, 0.8431, 0.8603], ["O", 0.1168, 0.1064, 0.534], ["O", 0.7175, 0.8639, 0.8231], ["O", 0.5828, 0.14, 0.439], ["Ge", 0.1805, 0.3261, 0.7865], ["N", 0.7327, 0.7669, 0.551], ["Ge", 0.4258, 0.9885, 0.7537], ["Ge", 0.0588, 0.0888, 0.5887], ["O", 0.4639, 0.6857, 0.533], ["O", 0.9036, 0.1236, 0.5688], ["O", 0.127, 0.6334, 0.885], ["Ge", 0.1228, 0.446, 0.5011], ["La", 0.5425, 0.0884, 0.9157], ["O", 0.4196, 0.2329, 0.8147], ["Ge", 0.2712, 0.7553, 0.7626], ["O", 0.8766, 0.7953, 0.7689], ["O", 0.3172, 0.4817, 0.954], ["La", 0.9696, 0.587, 0.7537], ["N", 0.6359, 0.1277, 0.9834], ["Ge", 0.7641, 0.4032, 0.6271], ["O", 0.0054, 0.4755, 0.4634], ["Ge", 0.2607, 0.0598, 0.5141], ["La", 0.6489, 0.1226, 0.698], ["Ge", 0.0755, 0.7781, 0.9034], ["O", 0.0712, 0.9795, 0.9353], ["N", 0.2115, 0.4765, 0.8115], ["O", 0.9949, 0.1005, 0.641], ["N", 0.024, 0.3793, 0.8685], ["Ge", 0.9111, 0.8593, 0.7213], ["O", 0.5502, 0.9289, 0.5084], ["O", 0.6427, 0.7609, 0.7391], ["Ge", 0.7196, 0.2183, 0.8218], ["O", 0.6694, 0.1297, 0.8607], ["Ge", 0.2617, 0.2047, 0.6464], ["O", 0.317, 0.7428, 0.4599], ["O", 0.3671, 0.8402, 0.0042], ["O", 0.3644, 0.4924, 0.592], ["O", 0.2306, 0.0769, 0.6789], ["Ge", 0.8726, 0.4411, 0.8582], ["N", 0.1638, 0.195, 0.8202], ["O", 0.5047, 0.4426, 0.7925], ["O", 0.3785, 0.4803, 0.6747], ["N", 0.3137, 0.3579, 0.751], ["O", 0.9778, 0.2024, 0.9595], ["O", 0.4891, 0.5553, 0.4633], ["O", 0.7115, 0.7429, 0.9023], ["Ge", 0.0726, 0.0591, 0.6848], ["O", 0.8797, 0.8835, 0.4342], ["O", 0.5343, 0.9679, 0.6741], ["O", 0.6309, 0.2265, 0.7769], ["N", 0.3712, 0.3612, 0.4332], ["Ge", 0.766, 0.1123, 0.5994], ["O", 0.4372, 0.1364, 0.7321], ["O", 0.2292, 0.9013, 0.5161], ["O", 0.3786, 0.636, 0.8867], ["N", 0.7337, 0.3815, 0.8377], ["Ge", 0.8492, 0.8327, 0.9227], ["Ge", 0.4309, 0.6454, 0.6913], ["O", 0.7772, 0.2601, 0.4644], ["O", 0.5678, 0.5034, 0.9147], ["Ge", 0.8452, 0.7466, 0.5133], ["Ge", 0.2232, 0.4475, 0.6995], ["O", 0.9133, 0.3403, 0.616], ["Ge", 0.3144, 0.123, 0.8286], ["O", 0.8107, 0.2788, 0.72], ["O", 0.6267, 0.621, 0.8366], ["Ge", 0.3766, 0.6285, 0.4926], ["O", 0.3412, 0.8701, 0.7321], ["O", 0.4117, 0.2569, 0.6363], ["O", 0.9523, 0.5571, 0.8264], ["Ge", 0.5727, 0.799, 0.5422], ["Ge", 0.7115, 0.8747, 0.7688], ["O", 0.0189, 0.1194, 0.7314], ["La", 0.8744, 0.7753, 0.6095], ["N", 0.2462, 0.5469, 0.5176]]}, "definitions": "The barrier for holes is the channel's valence edge less the insulator's, and that for electrons is the insulator's conduction edge less the channel's. By our own rule, the glass's valence edge passes over one filled level for every 20 anions, which in oxides usually puts it 0.2 to 0.7 eV under the highest, and with nitrogen can put it further. Its conduction edge passes over up to as many empty levels that are spread over fewer than ten atoms.", "notes_on_the_results": {"why_null": "Most of this design's stacks have no gap, so charge can cross their interfaces and pin the line-up. The mean barriers are left null, as are those of each stack with no gap."}, "run_times": ["r²SCAN and HSE06 on the channel's crystal in our DFT code (8 atoms): 120 s on 16 vCPUs (Intel Xeon).", "melt, quench and vibrations of the glass with PET-MAD, 6 runs (111 atoms): 2,369 to 2,764 s each on 4 vCPUs (AMD EPYC).", "r²SCAN relaxation of the glass in our DFT code, 6 runs (111 atoms): 261 to 869 s each on 16 vCPUs (AMD EPYC, Intel Xeon).", "levels of the glass in our DFT code, once with HSE06 and twice with dielectric-dependent PBE0, 6 runs (111 atoms): 520 to 758 s each on 16 vCPUs (AMD EPYC, Intel Xeon).", "melt and quench of the insulator on the channel with PET-MAD, 10 runs (233 atoms): 593 to 1,568 s each on 16 vCPUs (AMD EPYC, Intel Xeon).", "r²SCAN relaxation of the stack in our DFT code, 10 runs (233 atoms): 239 to 787 s each on 16 vCPUs (AMD EPYC, Intel Xeon)."]}